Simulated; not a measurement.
{"material": "amorphous SiO₂/largely crystalline HfO₂ with an oxide layer of 75% Te and 25% Ga", "family": "dipole layers between amorphous silica and largely crystalline hafnia", "design": {"dopant": "Ga", "codopant": "Te", "share": 75}, "added_cations_1e14_per_cm2": {"Ga": 1.81, "Te": 5.44}, "method": "Learned potentials made this structure. NEP89 quenched the two films, and PET-MAD relaxed them, and then, with every mass set to 25 u, melted the middle of the stack at 5000 K, held it at 3200 K for 4.5 ps, cooled it to 1400 K in 9 ps and then to 100 K, and relaxed it. r²SCAN at 500 eV (PAW, Γ point, dipole correction) then relaxed it for up to 12 steps, towards 0.12 eV/Å. Atoms tagged 0 stayed where the potentials put them, and those tagged 2 moved as one body. The undoped stacks' and crystalline oxides' values were calculated beforehand in the DFT code, with the same PAW files. A threshold shift is the vacuum step of a blank, which is the same stack with a layer of HfO₂, less this stack's.", "check_against_measurements": "This method missed its check: for six elements, differences between mean shifts were 0.32 V off, where 0.25 was allowed and predicting no change gives 0.44. That supports a large change's direction, and not its size. The other quantities are unchecked. No measured shift was compared for Ga. No measured shift was compared for Te.", "limits": "There is no silicon channel, gate metal or fixed charge, and the layer was put at the interface by hand. The potentials have no explicit long-range electrostatics. PET-MAD's energies favour large dipoles more than r²SCAN's do, so it probably exaggerates differences between layers. The slab's free faces can set its gap. The melt's height is fixed by an assumed volume for each oxide, which the added thickness mostly repeats.", "note": "This is one small glass. Its step scatters from glass to glass by 0.6 to 1.2 V, depending on the layer, so only the mean of many is a prediction. A state's shares are as the DFT code divides it among the atoms, and another division would give other shares.", "zero_of_the_shifts": "The blank only adds HfO₂ to HfO₂, which should shift nothing, yet its vacuum step lies 0.26 ± 0.05 V from that of the stack with no layer, for an unknown cause. So the zero of these shifts is unsure by about that much, and those from the blank were mostly more negative than the measured ones.", "threshold_shift_of_all_cells_V": {"mean": -0.64, "standard_error": 0.068, "cells": 127, "mean_from_the_stack_with_no_layer": -0.374}, "r2SCAN": {"vacuum_step_hafnia_less_silica_eV": -1.504, "slab_gap_eV": 3.289, "highest_filled_state_shares": {"Si": 0.0, "O": 0.73, "Hf": 0.03, "Te": 0.23, "Ga": 0.0}, "lowest_empty_state_shares": {"Si": 0.0, "O": 0.46, "Hf": 0.07, "Te": 0.46, "Ga": 0.01}, "threshold_shift_V": -0.036, "largest_force_left_eV_per_angstrom": 0.052, "dopants": {"Ga": {"effective_coordination_number": 3.97, "oxygen_bond_angstrom": 1.871, "share_of_its_oxygens_on_Si": 0.12, "share_of_its_oxygens_on_Hf": 0.62}, "Te": {"effective_coordination_number": 3.25, "oxygen_bond_angstrom": 1.92, "share_of_its_oxygens_on_Si": 0.05, "share_of_its_oxygens_on_Hf": 0.79}}, "Si_O_Si_bridges": 44, "oxygens_on_one_Si": 8, "O_O_bonds": 0}, "structure_from_the_learned_potentials": {"cell_angstrom": [10.5, 10.5, 30.0], "elements": "Si O Si O O O O Si Si Si O Si Si O O O O O Si O O O Si Si O O Si O O Si Si O Si O O O O O Si O O Si O O O O O Si Si O O O O Si Si O O O O O O Si Si O O O O Si O Si O O O Hf Hf O Hf Hf O Hf Hf O O O O O O O O O Hf Hf Hf O O O O O O O Hf Hf Hf Hf O O O O Hf O O O Hf O O Hf O O O O O Hf O O O O O Hf O O O O Hf O Hf Hf Hf Hf O O O O O Hf O O O Te O O Te O Ga O O O O Ga Te O O Te Te O O O Te", "tags": "11111001000011011001110101010110000100111000010100101100000111001011101122211121121121111122211112121112121211111212221211212212111211111211122111111111111111111111111", "positions_angstrom": [[6.445, 6.865, 9.855], [8.743, 3.765, 12.25], [1.977, 4.778, 11.905], [3.23, 1.129, 12.372], [7.206, 0.364, 9.928], [4.228, 0.771, 6.159], [3.615, 0.023, 8.513], [0.138, 5.138, 9.693], [8.544, 1.323, 6.275], [1.654, 8.799, 6.779], [7.317, 7.693, 6.256], [6.32, 3.353, 6.311], [6.475, 6.197, 12.75], [7.165, 3.022, 10.212], [10.498, 6.438, 8.7], [6.783, 5.927, 11.162], [9.125, 4.618, 9.768], [3.289, 8.769, 6.61], [4.272, 9.977, 7.128], [6.854, 8.349, 10.401], [0.529, 0.9, 12.384], [10.187, 7.083, 12.889], [1.027, 1.058, 5.99], [5.795, 2.971, 9.368], [3.034, 5.487, 8.176], [4.732, 2.059, 10.203], [7.544, 6.204, 6.899], [3.881, 1.392, 17.858], [8.376, 9.32, 8.139], [4.652, 1.217, 11.61], [8.628, 3.408, 10.702], [3.107, 3.1, 7.285], [0.102, 6.146, 7.12], [7.594, 2.522, 5.726], [7.888, 10.376, 5.859], [9.735, 2.252, 10.472], [9.104, 5.886, 6.592], [1.35, 9.315, 8.321], [1.845, 1.759, 12.927], [9.747, 10.32, 10.103], [0.694, 5.44, 11.165], [2.081, 4.222, 7.82], [1.308, 1.248, 7.596], [0.946, 4.78, 6.813], [2.177, 1.953, 5.212], [5.737, 1.815, 12.647], [8.712, 1.345, 7.919], [6.606, 9.822, 11.038], [7.343, 9.203, 6.859], [6.665, 4.953, 6.318], [5.703, 3.551, 16.146], [1.139, 9.95, 5.732], [5.043, 10.17, 11.238], [3.983, 5.512, 9.523], [8.544, 0.18, 9.043], [5.803, 9.532, 7.251], [6.145, 2.661, 7.789], [0.892, 7.412, 6.471], [7.179, 6.339, 8.477], [7.339, 10.103, 12.479], [1.172, 3.961, 9.147], [0.145, 0.98, 10.808], [2.012, 0.276, 8.707], [4.918, 3.121, 5.474], [3.224, 5.154, 10.924], [10.025, 1.533, 5.63], [1.617, 0.888, 10.119], [8.316, 3.998, 13.785], [5.134, 4.424, 9.299], [3.613, 2.255, 5.985], [4.824, 6.898, 9.609], [7.922, 2.567, 14.432], [2.043, 9.715, 22.939], [9.049, 8.044, 24.069], [0.31, 5.607, 22.461], [0.219, 9.114, 20.614], [9.062, 2.717, 21.88], [0.433, 5.761, 18.505], [9.059, 4.618, 22.967], [5.552, 7.994, 20.282], [1.972, 8.15, 20.408], [7.3, 6.799, 24.197], [5.537, 9.833, 19.223], [4.921, 8.688, 14.672], [5.547, 1.652, 23.644], [3.807, 6.422, 20.381], [3.774, 9.009, 20.728], [5.898, 6.878, 18.612], [2.127, 4.719, 18.925], [7.422, 1.099, 21.617], [3.79, 0.316, 23.476], [7.291, 0.316, 23.488], [5.547, 8.052, 24.063], [0.743, 6.351, 16.544], [3.861, 1.148, 21.678], [2.079, 9.91, 19.066], [8.946, 9.839, 18.933], [3.802, 9.238, 24.779], [7.393, 7.479, 13.244], [9.05, 1.648, 23.66], [1.863, 8.246, 16.683], [0.493, 6.142, 14.498], [2.206, 1.571, 16.499], [3.81, 5.611, 22.46], [7.379, 3.955, 18.267], [2.049, 1.652, 23.642], [0.267, 6.437, 20.503], [2.038, 7.145, 22.263], [5.516, 2.631, 17.951], [1.758, 7.392, 18.591], [7.441, 6.278, 20.572], [3.794, 3.698, 21.486], [2.042, 2.72, 21.835], [5.56, 4.624, 22.956], [2.047, 1.738, 20.04], [0.289, 0.314, 23.486], [5.54, 7.144, 22.257], [3.799, 6.797, 24.2], [4.919, 6.496, 12.976], [0.295, 9.234, 24.788], [0.617, 1.485, 17.684], [7.254, 0.328, 19.706], [7.289, 9.237, 24.788], [3.786, 8.063, 17.075], [2.059, 4.622, 22.958], [0.3, 6.793, 24.206], [7.31, 3.659, 21.441], [7.315, 5.608, 22.459], [0.294, 3.705, 21.436], [2.125, 7.625, 14.76], [9.353, 7.745, 15.145], [5.549, 9.717, 22.927], [6.858, 0.944, 14.044], [7.329, 8.916, 20.705], [0.423, 0.534, 19.559], [9.057, 7.934, 20.307], [5.537, 2.726, 21.854], [2.046, 8.047, 24.068], [2.837, 10.165, 16.097], [8.966, 6.816, 18.534], [0.133, 1.138, 21.612], [9.052, 7.141, 22.261], [9.043, 9.711, 22.942], [3.761, 0.435, 19.752], [0.102, 9.363, 16.806], [9.044, 1.906, 19.621], [1.774, 3.19, 12.145], [4.767, 9.63, 16.296], [2.025, 5.37, 13.416], [5.562, 1.834, 19.929], [8.872, 2.706, 17.829], [4.18, 5.757, 15.579], [3.915, 7.162, 14.362], [4.88, 4.232, 18.984], [6.955, 4.936, 13.675], [1.774, 1.8, 14.532], [8.2, 10.159, 15.262], [7.358, 5.745, 18.799], [3.751, 5.651, 18.536], [7.126, 1.371, 17.881], [9.972, 4.089, 18.459], [4.298, 3.986, 14.991], [8.778, 8.98, 16.671], [3.034, 3.428, 16.31], [9.55, 4.729, 14.549], [5.318, 0.792, 15.249], [8.994, 8.461, 13.342]]}, "structure_after_r2SCAN": {"cell_angstrom": [10.5, 10.5, 30.0], "elements": "Si O Si O O O O Si Si Si O Si Si O O O O O Si O O O Si Si O O Si O O Si Si O Si O O O O O Si O O Si O O O O O Si Si O O O O Si Si O O O O O O Si Si O O O O Si O Si O O O Hf Hf O Hf Hf O Hf Hf O O O O O O O O O Hf Hf Hf O O O O O O O Hf Hf Hf Hf O O O O Hf O O O Hf O O Hf O O O O O Hf O O O O O Hf O O O O Hf O Hf Hf Hf Hf O O O O O Hf O O O Te O O Te O Ga O O O O Ga Te O O Te Te O O O Te", "tags": "11111001000011011001110101010110000100111000010100101100000111001011101122211121121121111122211112121112121211111212221211212212111211111211122111111111111111111111111", "positions_angstrom": [[6.441, 6.911, 9.821], [8.774, 3.921, 12.174], [1.973, 4.803, 11.856], [3.237, 1.177, 12.36], [7.177, 0.405, 9.862], [4.228, 0.771, 6.159], [3.615, 0.023, 8.513], [0.133, 5.132, 9.673], [8.544, 1.323, 6.275], [1.654, 8.799, 6.779], [7.317, 7.693, 6.256], [6.32, 3.353, 6.311], [6.584, 6.356, 12.67], [7.141, 3.041, 10.227], [10.498, 6.438, 8.7], [6.842, 5.98, 11.105], [9.129, 4.583, 9.665], [3.289, 8.769, 6.61], [4.272, 9.977, 7.128], [6.825, 8.405, 10.358], [0.536, 0.92, 12.379], [10.366, 7.334, 12.82], [1.027, 1.058, 5.99], [5.787, 2.995, 9.355], [3.034, 5.487, 8.176], [4.692, 2.091, 10.151], [7.544, 6.204, 6.899], [4.131, 1.78, 17.696], [8.376, 9.32, 8.139], [4.642, 1.278, 11.572], [8.615, 3.44, 10.664], [3.107, 3.1, 7.285], [0.102, 6.146, 7.12], [7.594, 2.522, 5.726], [7.888, 10.376, 5.859], [9.696, 2.249, 10.504], [9.104, 5.886, 6.592], [1.35, 9.315, 8.321], [1.846, 1.804, 12.895], [9.726, 10.32, 10.125], [0.66, 5.451, 11.155], [2.081, 4.222, 7.82], [1.308, 1.248, 7.596], [0.946, 4.78, 6.813], [2.177, 1.953, 5.212], [5.742, 1.935, 12.559], [8.712, 1.345, 7.919], [6.594, 9.881, 10.99], [7.343, 9.203, 6.859], [6.665, 4.953, 6.318], [5.712, 3.823, 15.987], [1.139, 9.95, 5.732], [5.04, 10.229, 11.23], [3.993, 5.537, 9.503], [8.544, 0.18, 9.043], [5.803, 9.532, 7.251], [6.145, 2.661, 7.789], [0.892, 7.412, 6.471], [7.179, 6.339, 8.477], [7.382, 10.226, 12.387], [1.184, 3.96, 9.153], [0.133, 0.991, 10.806], [2.012, 0.276, 8.707], [4.918, 3.121, 5.474], [3.225, 5.184, 10.896], [10.025, 1.533, 5.63], [1.596, 0.9, 10.108], [8.406, 4.194, 13.716], [5.153, 4.459, 9.29], [3.613, 2.255, 5.985], [4.82, 6.93, 9.584], [8.015, 2.763, 14.363], [2.329, 10.11, 22.769], [9.335, 8.439, 23.899], [0.596, 6.002, 22.291], [0.551, 9.472, 20.561], [9.344, 3.121, 21.719], [0.698, 6.122, 18.368], [9.344, 5.013, 22.796], [5.844, 8.38, 20.103], [2.274, 8.522, 20.218], [7.585, 7.194, 24.027], [5.826, 10.211, 19.058], [5.118, 9.001, 14.504], [5.833, 2.046, 23.473], [4.088, 6.816, 20.176], [4.064, 9.399, 20.566], [6.199, 7.271, 18.424], [2.416, 5.123, 18.764], [7.698, 1.498, 21.456], [4.076, 0.711, 23.306], [7.577, 0.71, 23.318], [5.832, 8.447, 23.893], [0.916, 6.668, 16.377], [4.154, 1.556, 21.516], [2.343, 10.294, 18.931], [9.309, 10.226, 18.927], [4.087, 9.633, 24.609], [7.565, 7.618, 13.063], [9.335, 2.043, 23.489], [2.036, 8.54, 16.444], [0.63, 6.324, 14.378], [2.38, 1.851, 16.408], [4.096, 6.005, 22.289], [7.653, 4.34, 18.027], [2.334, 2.047, 23.471], [0.542, 6.811, 20.334], [2.324, 7.54, 22.092], [5.815, 2.968, 17.79], [1.938, 7.808, 18.382], [7.729, 6.661, 20.388], [4.082, 4.105, 21.314], [2.333, 3.116, 21.666], [5.846, 5.019, 22.786], [2.332, 2.12, 19.892], [0.574, 0.709, 23.316], [5.826, 7.539, 22.087], [4.085, 7.192, 24.03], [5.044, 6.724, 12.877], [0.581, 9.629, 24.618], [0.798, 1.801, 17.586], [7.552, 0.702, 19.567], [7.575, 9.632, 24.618], [3.956, 8.283, 16.791], [2.344, 5.017, 22.788], [0.586, 7.188, 24.036], [7.59, 4.059, 21.28], [7.6, 6.003, 22.289], [0.579, 4.101, 21.27], [2.277, 7.866, 14.537], [9.348, 7.93, 15.047], [5.834, 10.112, 22.757], [6.964, 1.15, 13.904], [7.604, 9.297, 20.558], [0.671, 0.879, 19.469], [9.359, 8.351, 20.152], [5.821, 3.119, 21.689], [2.331, 8.442, 23.898], [3.07, 10.452, 15.994], [9.249, 7.236, 18.354], [0.4, 1.542, 21.457], [9.338, 7.536, 22.091], [9.329, 10.106, 22.772], [4.032, 0.828, 19.598], [0.283, 9.711, 16.441], [9.294, 2.318, 19.463], [1.758, 3.222, 12.099], [4.968, 9.885, 16.156], [2.088, 5.414, 13.358], [5.853, 2.202, 19.765], [9.158, 3.065, 17.651], [4.276, 6.021, 15.418], [4.094, 7.475, 14.252], [5.158, 4.574, 18.824], [7.049, 5.136, 13.65], [1.777, 1.886, 14.492], [8.323, 10.327, 15.003], [7.658, 6.13, 18.61], [4.054, 5.995, 18.36], [7.435, 1.708, 17.714], [10.226, 4.466, 18.28], [4.348, 4.275, 14.803], [8.983, 9.267, 16.442], [3.019, 3.734, 16.036], [9.655, 4.944, 14.439], [5.509, 1.051, 15.19], [9.102, 8.662, 13.202]]}, "run_times": ["melt and quench of 2 cells with the learned potential PET-MAD, 64 runs (167 atoms): 2,304 to 5,700 s each on 4 vCPUs (AMD EPYC, Intel Xeon).", "r²SCAN relaxation, 128 runs (167 atoms): 124 to 1,288 s each on 16 vCPUs (AMD EPYC, Intel Xeon).", "HSE06 single point, 3 runs (167 atoms): 437 to 602 s each on 16 vCPUs (AMD EPYC)."]}